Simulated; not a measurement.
{"formula": "Y2CoZn", "space_group": "P4/mmm", "property": "electric field gradients and quadrupole couplings", "method": {"name": "r²SCAN", "program": "dft", "known_error": "In our tests on 74 crystals, none a known magnet or with a U, 83 quadrupole couplings lay typically 10% from the measured ones, but small ones can be far off, and in four salts with nearly degenerate d orbitals Fe's Mössbauer splittings were mostly 1.6 to 3 times too large."}, "notes": ["The gradients are for atoms at rest. Vzz is the tensor's principal value of largest size. A coupling is the size of eQVzz/h, for the isotope's tabulated quadrupole moment Q (Stone, IAEA, INDC(NDS)-0833, 2021).", "The gradients are those of the magnetic state, whose order, uneven filling of the orbitals or slight distortion can give a site a gradient or an asymmetry that the structure's symmetry forbids. Where it makes a site's atoms differ, the largest is given. An NQR line leaves out the hyperfine field of that order, which would split it.", "The remaining notes are on the crystal's structure and ground state.", "r²SCAN can give a metal moments that are too large, or that the real one lacks, and can choose the wrong order."], "caution": "Some of these results are doubtful; see the notes after them.", "structure": {"cell": {"a": 3.458, "c": 7.081}, "sites": [["Y", "2g", 0, 0, 0.2331], ["Co", "1c", 0.5, 0.5, 0], ["Zn", "1d", 0.5, 0.5, 0.5]], "relaxed_in": "r²SCAN", "starting_structure": "a calculated one from the Alexandria database"}, "values": {"sites": {"Y": {"Vzz_1e21_V_per_m2": 0.26, "asymmetry": 0.0}, "Co": {"Vzz_1e21_V_per_m2": 0.43, "asymmetry": 0.0, "Vzz_axis": "along c", "isotope": "59Co", "quadrupole_coupling_size_MHz": 4.33, "highest_NQR_line_MHz": 0.927}, "Zn": {"Vzz_1e21_V_per_m2": -1.92, "asymmetry": 0.0, "isotope": "67Zn", "quadrupole_coupling_size_MHz": 5.65, "highest_NQR_line_MHz": 1.7}}}, "ground_state": {"method": "r²SCAN", "program": "dft", "energy_above_hull_meV_per_atom": 0, "magnetic_order": "antiferromagnetic"}, "notes_on_the_results": {"notes": ["At Co, a coarser mesh of k-points changes the gradient by 13%.", "By Löwdin's projections, Co's d orbitals hold 7.82 electrons, and dxy + dx²−y² − (dxz + dyz)/2 − dz² is −0.03, with z along the axis of Vzz. These counts move charge from anions to cations, so they compare only between sites with like neighbours, and to about 0.03 electron. A positive imbalance makes Vzz more positive, but uneven p orbitals, which aren't counted, often outweigh it.", "At Y and Zn, a coarser mesh of k-points may change the gradient by up to a quarter, or by 0.04 × 10²¹ V/m² where it is small."]}, "run_times": {"this_property": ["r²SCAN single point with electric field gradients, 2 runs (8 atoms, spin-polarised): 15 s (1,176 k-points) and 29 s (2,312 k-points) on 16 vCPUs (AMD EPYC).", "r²SCAN single point (8 atoms, 1,200 k-points, spin-polarised): 22 s on 16 vCPUs (AMD EPYC).", "Together these used 18 vCPU-minutes."]}}